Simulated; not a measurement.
{"formula": "MgSiAsP", "space_group": "I2_12_12_1", "property": "refractive index and optical absorption", "method": {"name": "r²SCAN by independent particles, moved to HSE06's gap, without excitons, local fields, phonons or spin–orbit coupling", "program": "dft", "known_error": "In our tests on 54 crystals with direct gaps over 1.2 eV, it missed the refractive index measured below the gap by 3% on average, while Abbe numbers were about a quarter too high, and absorption near the edge was often only half the measured."}, "notes": ["The onsets share the error of HSE06's gap. In our tests on 150 semiconductors to which it gave 1 to 4 eV, HSE06 missed the measured gap by 0.3 eV on average, and was up to about 1 eV too narrow in ionic ones.", "The remaining notes are on the crystal's structure and ground state.", "The gap in r²SCAN is typically 20 to 30% too narrow, by our tests."], "caution": "Some of these results are doubtful; see the notes after them.", "values": {"refractive_index_at_long_wavelengths": 2.85, "electronic_permittivity": 8.12, "refractive_index_at_589_nm": 3.15, "refractive_index_at_589_nm_by_polarisation": {"along a": 3.12, "along b": 3.12, "along c": 3.2}, "birefringence_at_long_wavelengths": 0.034, "birefringence_at_589_nm": 0.073, "abbe_number": null, "onset_of_direct_absorption_at_1_per_μm_eV": 2.68, "onset_above_band_gap_eV": 0.79, "onset_of_direct_absorption_at_10_per_μm_eV": 3.21, "direct_absorption_at_589_nm_per_μm": 0.018, "efficiency_of_an_ideal_solar_cell_0.5_μm_thick_by_direct_absorption_percent": 6.8}, "structure": {"cell": {"a": 5.78, "b": 5.853, "c": 10.44}, "sites": [["Mg", "4c", 0, 0.25, 0.1172], ["Si", "4c", 0, 0.25, 0.621], ["As", "4a", 0.2838, 0, 0.25], ["P", "4b", 0.25, 0.5452, 0]], "relaxed_in": "r²SCAN", "starting_structure": "a calculated one, made by putting other elements into a structure from the Materials Project or the Crystallography Open Database and relaxing it with the learned potential PET-OMat"}, "ground_state": {"method": "r²SCAN", "program": "dft", "energy_above_hull_meV_per_atom": 5, "magnetic_order": "none"}, "notes_on_the_results": {"notes": ["Every transition is moved up by 0.33 eV, which makes the least direct gap 1.89 eV, as in HSE06. That is also its band gap.", "The transition across r²SCAN's least direct gap, at Γ, is weak: its Kane energy 2|p|²/m is 0.03 eV, as a mean over polarisations (0.00 along a, 0.00 along b and 0.10 along c). The first transition at that point whose mean Kane energy is 1 eV or more lies 1.28 eV higher.", "Direct absorption that is under 1 per μm, but can still matter in a thick piece, begins at the least direct gap of 1.89 eV.", "Some polarisation reaches 1 per μm at 2.63 eV, and at 2.78 eV all of them do, a spread of 0.15 eV. By axis, it is first reached at 2.78 eV along a, 2.76 eV along b and 2.63 eV along c.", "Up to 9 eV, the mean ε₂, smoothed, has a peak of 17 at 5.1 eV.", "Light of 589 nm lies above the direct gap, so the index there is the real part of a complex one, which we haven't tested and which can change fast with the wavelength. The mean index rises by 0.3032 from 656 to 486 nm, for an Abbe number of 7.1, which doesn't count, since the crystal absorbs at or near those wavelengths.", "Sunlight (AM1.5G) offers 17.2 mA/cm² above the band gap of 1.89 eV, of which a film 500 nm thick on a mirror, with no reflection at its front, absorbs 4.8. With only the radiative loss of a perfect absorber with that gap, a film's efficiency would be 6.8%."]}, "run_times": {"this_property": ["HSE06 single point with band energies (8 atoms, 4×4×4 k-mesh, bands at 3 k-points): 22 s on 16 vCPUs (AMD EPYC).", "r²SCAN single point with independent-particle optics, 2 runs (8 atoms, 96 k-points): 10 s (1 k-point for the optics, 14 empty bands) and 91 s (34 empty bands) on 4 vCPUs (AMD EPYC).", "Together these used 13 vCPU-minutes."]}}